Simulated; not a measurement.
{"formula": "TiNiRhIn", "space_group": "F-43m", "property": "Bader charges", "method": {"name": "r²SCAN, with Bader's analysis of the density", "program": "our DFT code", "known_error": "In our tests on over 100 crystals, our DFT code's and VASP's mean charges of an element differed by 0.01 e in the median, and by about 0.3 e at most, in perchlorates, where our DFT code's match a calculation with all the electrons."}, "notes": ["A Bader charge is not an oxidation state: in a salt it's usually smaller, and in an alloy it also counts how the atoms share the space.", "Our own script averages the atoms' charges, and gives any maximum of the density on a bond between two like atoms of a non-metal or metalloid to those atoms.", "Electrons between the atoms, as in an electride, count as an atom's unless the density has a maximum there.", "The remaining notes are on the crystal's structure and ground state.", "r²SCAN can give a metal moments that are too large, or that the real one lacks, and can choose the wrong order."], "structure": {"cell": {"a": 6.198}, "sites": [["Ti", "4a", 0, 0, 0], ["Ni", "4c", 0.25, 0.25, 0.25], ["Rh", "4d", 0.75, 0.75, 0.75], ["In", "4b", 0.5, 0.5, 0.5]], "relaxed_in": "r²SCAN", "starting_structure": "a calculated one from the Open Quantum Materials Database"}, "values": {"mean_charges_e": {"Ti": 1.45, "Ni": -0.5, "Rh": -1.26, "In": 0.31}, "mean_basin_volumes_Å3": {"Ti": 10.0, "Ni": 14.3, "Rh": 19.5, "In": 15.8}}, "ground_state": {"method": "r²SCAN", "program": "our DFT code", "energy_above_hull_meV_per_atom": 67, "magnetic_order": "antiferromagnetic"}, "run_times": {"this_property": ["Our DFT code, r²SCAN single point with Bader charges (8 atoms, 2,048 k-points, spin-polarised): 75 s on 16 vCPUs (Intel Xeon)."]}}